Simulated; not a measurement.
{"material": "amorphous SiO₂/largely crystalline HfO₂ with an oxide layer of Sn, at 3.6×10¹⁴ cations/cm²", "family": "thinner and thicker dipole layers between amorphous silica and largely crystalline hafnia", "design": {"dopant": "Sn", "codopant": null, "share": 50, "cations": 4}, "added_cations_1e14_per_cm2": {"Sn": 3.63}, "method": "Learned potentials made this structure. NEP89 quenched the two films, and PET-MAD relaxed them, and then, with every mass set to 25 u, melted the middle of the stack at 5000 K, held it at 3200 K for 4.5 ps, cooled it to 1400 K in 9 ps and then to 100 K, and relaxed it. r²SCAN at 500 eV (PAW, Γ point, dipole correction) then relaxed it for up to 12 steps, towards 0.12 eV/Å. Atoms tagged 0 stayed where the potentials put them, and those tagged 2 moved as one body. The undoped stacks' and crystalline oxides' values were calculated beforehand in the DFT code, with the same PAW files. A threshold shift is the vacuum step of a blank, which is the same stack with a layer of HfO₂, less this stack's. The blank's layer has as many cations as this one. What HSE06 adds to the blank is taken from a blank with eight. No cell was tested for whether bonds still join the silica to the hafnia.", "check_against_measurements": "At this dose the method failed its check. With La, Al and Y, mean shifts from the blank were 0.165 V off, where predicting no shift gives 0.166, though the three came out in the measured order. From the stack with no layer, which wasn't the check's zero, they were 0.05 V off. The measured values were interpolated or scaled from other doses, and the other elements and quantities are unchecked at this one. No measured shift was compared for Sn.", "limits": "There is no silicon channel, gate metal or fixed charge, and the layer was put at the interface by hand. The potentials have no explicit long-range electrostatics. PET-MAD's energies favour large dipoles more than r²SCAN's do, so it probably exaggerates differences between layers. The slab's free faces can set its gap. The melt's height is fixed by an assumed volume for each oxide, which the added thickness mostly repeats.", "note": "This is one small glass. Its step scatters from glass to glass by 0.6 to 1.2 V, depending on the layer, so only the mean of many is a prediction. A state's shares are as the DFT code divides it among the atoms, and another division would give other shares.", "zero_of_the_shifts": "The blank only adds HfO₂ to HfO₂, which should shift nothing, yet its vacuum step lies 0.21 ± 0.05 V from that of the stack with no layer, for an unknown cause. So the zero of these shifts is unsure by about that much, and those from the blank were mostly more negative than the measured ones. This layer's mean shift is negative from the blank and positive from the stack with no layer, so the calculation doesn't show which way it moves a threshold.", "threshold_shift_of_all_cells_V": {"mean": -0.082, "standard_error": 0.066, "cells": 118, "mean_from_the_stack_with_no_layer": 0.111}, "r2SCAN": {"vacuum_step_hafnia_less_silica_eV": -1.29, "slab_gap_eV": 3.203, "highest_filled_state_shares": {"Si": 0.0, "O": 0.94, "Hf": 0.06, "Sn": 0.0}, "lowest_empty_state_shares": {"Si": 0.05, "O": 0.58, "Hf": 0.04, "Sn": 0.34}, "threshold_shift_V": -0.111, "largest_force_left_eV_per_angstrom": 0.103, "dopants": {"Sn": {"effective_coordination_number": 4.45, "oxygen_bond_angstrom": 2.0, "share_of_its_oxygens_on_Si": 0.22, "share_of_its_oxygens_on_Hf": 0.83}}, "Si_O_Si_bridges": 44, "oxygens_on_one_Si": 8, "O_O_bonds": 0}, "structure_from_the_learned_potentials": {"cell_angstrom": [10.5, 10.5, 28.0], "elements": "Si O O Si Si Si Si O O Si Si O Si O O O O O O Si O O Si O O O O Si O Si O Si O O O O O O Si O O O Si O Si O Si Si O Si O Si Si O O Si O O O O O O O Si O Si O O O O O O O O O Hf Hf Hf O O O Hf O Hf O Hf O Hf Hf Hf O O O Hf O O Hf Hf O O Hf Hf O O O Hf O O Hf O O Hf O O O O O Hf Hf O O Hf O O Hf O O Hf Hf O O O O O O O O O O O Hf O O O Sn O O O O O O O Sn O Sn Sn", "tags": "000110000011010101110110011001011111011101001111100011011110010010101010121212222212222122112112112121211122111211212122112212222111211211211122111111111111", "positions_angstrom": [[0.76, 0.581, 6.045], [4.452, 4.374, 8.211], [8.65, 3.185, 6.934], [4.526, 4.103, 11.797], [9.554, 4.33, 10.706], [4.683, 7.5, 6.744], [5.706, 1.906, 6.138], [0.191, 9.733, 6.752], [2.17, 0.05, 5.393], [8.631, 1.666, 6.345], [7.022, 5.928, 10.894], [5.635, 5.168, 11.277], [9.533, 9.768, 7.894], [8.378, 3.597, 13.722], [4.379, 6.017, 6.132], [3.882, 4.369, 13.21], [1.183, 1.844, 6.97], [2.764, 0.936, 12.511], [9.845, 2.931, 11.476], [1.825, 10.107, 12.919], [5.341, 3.475, 5.873], [5.969, 10.455, 9.481], [8.409, 8.305, 11.988], [3.704, 10.429, 7.648], [3.813, 7.754, 8.1], [7.345, 1.226, 11.729], [0.128, 5.383, 11.307], [9.352, 4.511, 7.538], [2.787, 3.875, 6.234], [3.28, 7.415, 12.432], [4.206, 8.718, 5.754], [9.799, 2.931, 13.098], [10.114, 9.986, 9.367], [0.907, 10.086, 14.23], [10.169, 6.414, 16.685], [7.457, 9.217, 11.059], [7.197, 1.58, 5.595], [7.465, 6.944, 12.12], [3.126, 4.467, 9.186], [8.033, 4.696, 11.043], [8.646, 0.603, 7.588], [3.357, 4.14, 10.716], [1.56, 3.396, 7.182], [2.054, 3.38, 8.727], [2.844, 7.398, 9.368], [3.58, 7.472, 10.815], [0.623, 5.638, 12.824], [4.055, 1.145, 11.562], [1.483, 8.256, 9.524], [7.62, 7.162, 7.893], [9.89, 1.242, 5.352], [4.726, 0.668, 8.678], [6.506, 10.485, 11.03], [0.381, 4.107, 13.598], [8.622, 8.436, 7.89], [0.346, 9.01, 10.414], [7.122, 6.676, 9.429], [3.791, 1.192, 9.935], [4.966, 2.513, 11.878], [9.582, 4.357, 9.134], [0.354, 4.46, 6.903], [9.748, 8.008, 11.093], [4.675, 0.869, 5.418], [4.265, 4.461, 6.587], [0.946, 9.93, 11.566], [3.661, 10.243, 6.022], [2.396, 5.888, 9.04], [8.454, 5.859, 7.309], [2.05, 6.36, 12.723], [5.608, 1.663, 7.755], [5.525, 2.454, 14.726], [6.298, 7.531, 7.006], [2.751, 5.498, 18.443], [6.715, 1.672, 22.646], [7.523, 5.828, 15.49], [5.277, 1.67, 21.12], [6.147, 1.607, 16.614], [0.033, 5.166, 21.116], [6.39, 10.419, 20.833], [9.16, 5.164, 22.584], [3.864, 6.926, 20.641], [0.027, 1.67, 21.117], [7.336, 3.148, 17.339], [5.275, 8.672, 21.126], [3.862, 10.424, 20.638], [7.863, 10.419, 22.218], [9.122, 3.41, 20.633], [4.054, 7.077, 18.524], [7.865, 6.918, 22.218], [7.866, 3.415, 22.216], [2.847, 8.852, 12.991], [5.116, 10.453, 11.902], [3.904, 8.676, 22.598], [9.026, 3.528, 18.439], [7.926, 5.399, 18.3], [9.116, 6.92, 20.633], [3.777, 10.261, 18.477], [9.206, 10.28, 18.276], [1.463, 8.671, 22.645], [10.383, 5.122, 18.984], [2.613, 6.92, 22.222], [9.347, 5.244, 15.176], [6.398, 3.418, 20.825], [7.33, 0.418, 17.835], [7.819, 8.389, 18.635], [3.691, 3.456, 18.622], [1.149, 3.418, 20.825], [6.721, 5.166, 22.646], [3.642, 3.782, 15.049], [2.157, 0.677, 18.038], [5.206, 8.77, 19.052], [2.614, 3.418, 22.219], [8.715, 9.011, 13.378], [9.873, 1.723, 18.901], [1.142, 6.92, 20.832], [2.892, 8.478, 17.974], [1.14, 10.421, 20.832], [9.216, 7.04, 18.494], [2.61, 10.421, 22.222], [9.156, 8.67, 22.588], [4.66, 7.009, 13.117], [6.611, 8.982, 17.12], [3.906, 1.671, 22.594], [3.871, 3.417, 20.637], [6.253, 4.985, 17.182], [6.39, 6.921, 20.834], [1.469, 5.168, 22.645], [0.027, 8.671, 21.118], [5.282, 5.168, 21.121], [5.079, 5.275, 15.466], [2.212, 5.024, 15.648], [10.37, 8.677, 18.971], [9.112, 10.421, 20.631], [5.146, 5.004, 18.942], [6.342, 8.615, 15.151], [6.716, 8.669, 22.648], [10.045, 3.786, 16.607], [5.655, 7.026, 17.23], [1.463, 1.674, 22.647], [4.782, 1.71, 18.96], [9.418, 10.231, 14.793], [7.522, 0.883, 15.114], [3.909, 5.169, 22.59], [9.156, 1.665, 22.591], [1.166, 5.112, 17.306], [8.694, 9.182, 16.455], [1.814, 3.242, 17.896], [10.068, 6.422, 13.765], [9.75, 1.478, 13.696], [5.014, 10.426, 16.854], [10.154, 0.635, 16.564], [2.459, 2.18, 15.257], [7.016, 1.991, 13.522], [4.736, 3.323, 16.91], [1.248, 1.73, 16.686], [5.863, 6.861, 14.627]]}, "structure_after_r2SCAN": {"cell_angstrom": [10.5, 10.5, 28.0], "elements": "Si O O Si Si Si Si O O Si Si O Si O O O O O O Si O O Si O O O O Si O Si O Si O O O O O O Si O O O Si O Si O Si Si O Si O Si Si O O Si O O O O O O O Si O Si O O O O O O O O O Hf Hf Hf O O O Hf O Hf O Hf O Hf Hf Hf O O O Hf O O Hf Hf O O Hf Hf O O O Hf O O Hf O O Hf O O O O O Hf Hf O O Hf O O Hf O O Hf Hf O O O O O O O O O O O Hf O O O Sn O O O O O O O Sn O Sn Sn", "tags": "000110000011010101110110011001011111011101001111100011011110010010101010121212222212222122112112112121211122111211212122112212222111211211211122111111111111", "positions_angstrom": [[0.76, 0.581, 6.045], [4.452, 4.374, 8.211], [8.65, 3.185, 6.934], [4.708, 4.134, 11.691], [9.792, 4.425, 10.685], [4.683, 7.5, 6.744], [5.706, 1.906, 6.138], [0.191, 9.733, 6.752], [2.17, 0.05, 5.393], [8.631, 1.666, 6.345], [7.208, 6.013, 10.932], [5.891, 5.13, 11.201], [9.533, 9.768, 7.894], [8.791, 3.63, 13.724], [4.379, 6.017, 6.132], [4.185, 4.462, 13.129], [1.183, 1.844, 6.97], [2.867, 1.009, 12.472], [10.063, 3.008, 11.416], [2.005, 10.137, 12.819], [5.341, 3.475, 5.873], [6.012, 10.496, 9.481], [8.562, 8.43, 11.994], [3.704, 10.429, 7.648], [3.813, 7.754, 8.1], [7.485, 1.308, 11.686], [0.507, 5.39, 11.148], [9.352, 4.511, 7.538], [2.787, 3.875, 6.234], [3.562, 7.473, 12.32], [4.206, 8.718, 5.754], [10.176, 2.974, 13.033], [10.164, 9.993, 9.344], [1.224, 10.035, 14.203], [10.685, 6.595, 16.48], [7.571, 9.306, 11.077], [7.197, 1.58, 5.595], [7.549, 7.08, 12.218], [3.123, 4.488, 9.173], [8.387, 4.978, 11.209], [8.646, 0.603, 7.588], [3.469, 4.269, 10.695], [1.56, 3.396, 7.182], [2.054, 3.38, 8.727], [2.892, 7.377, 9.364], [3.797, 7.419, 10.698], [0.99, 5.646, 12.669], [4.158, 1.189, 11.528], [1.582, 8.283, 9.585], [7.62, 7.162, 7.893], [9.89, 1.242, 5.352], [4.726, 0.668, 8.678], [6.607, 10.57, 11.012], [0.793, 4.139, 13.469], [8.622, 8.436, 7.89], [0.424, 9.056, 10.405], [7.22, 6.735, 9.465], [3.794, 1.169, 9.922], [5.059, 2.547, 11.722], [9.582, 4.357, 9.134], [0.354, 4.46, 6.903], [9.826, 8.022, 11.048], [4.675, 0.869, 5.418], [4.265, 4.461, 6.587], [0.993, 9.999, 11.554], [3.661, 10.243, 6.022], [2.377, 5.897, 8.992], [8.454, 5.859, 7.309], [2.39, 6.385, 12.647], [5.608, 1.663, 7.755], [5.963, 2.567, 14.676], [6.298, 7.531, 7.006], [3.316, 5.773, 18.278], [7.316, 1.935, 22.473], [8.038, 6.024, 15.32], [5.878, 1.934, 20.947], [6.594, 1.837, 16.638], [0.634, 5.43, 20.943], [6.99, 10.683, 20.66], [9.761, 5.428, 22.411], [4.464, 7.19, 20.468], [0.628, 1.934, 20.944], [7.863, 3.391, 17.219], [5.876, 8.936, 20.953], [4.462, 10.687, 20.464], [8.464, 10.683, 22.045], [9.723, 3.674, 20.46], [4.606, 7.334, 18.377], [8.466, 7.182, 22.045], [8.467, 3.679, 22.043], [3.048, 8.919, 12.743], [5.237, 10.523, 11.9], [4.505, 8.939, 22.425], [9.532, 3.819, 18.31], [8.48, 5.662, 18.094], [9.716, 7.184, 20.46], [4.271, 10.498, 18.314], [9.696, 10.503, 18.207], [2.064, 8.934, 22.472], [10.918, 5.421, 18.815], [3.214, 7.184, 22.049], [9.828, 5.355, 15.07], [6.999, 3.682, 20.652], [7.849, 0.622, 17.726], [8.322, 8.681, 18.607], [4.223, 3.719, 18.478], [1.75, 3.682, 20.652], [7.322, 5.43, 22.473], [4.088, 3.957, 14.982], [2.716, 1.057, 17.978], [5.752, 9.036, 18.884], [3.215, 3.682, 22.046], [8.981, 9.117, 13.351], [10.479, 1.993, 18.704], [1.743, 7.184, 20.659], [3.411, 8.737, 17.852], [1.741, 10.685, 20.658], [9.715, 7.354, 18.274], [3.211, 10.685, 22.049], [9.757, 8.934, 22.415], [4.951, 7.186, 13.015], [7.094, 9.178, 16.991], [4.506, 1.934, 22.421], [4.472, 3.68, 20.464], [6.772, 5.239, 16.984], [6.991, 7.185, 20.661], [2.07, 5.431, 22.472], [0.628, 8.935, 20.945], [5.882, 5.431, 20.948], [5.623, 5.476, 15.235], [2.713, 5.286, 15.509], [10.93, 8.916, 18.802], [9.713, 10.685, 20.458], [5.696, 5.25, 18.794], [6.766, 8.733, 15.037], [7.317, 8.933, 22.475], [10.594, 3.906, 16.495], [6.208, 7.233, 17.137], [2.064, 1.937, 22.474], [5.429, 1.974, 18.728], [9.82, 10.287, 14.773], [7.967, 0.96, 15.115], [4.51, 5.433, 22.417], [9.756, 1.929, 22.418], [1.709, 5.404, 17.171], [9.203, 9.181, 16.427], [2.325, 3.57, 17.838], [10.41, 6.452, 13.56], [10.138, 1.498, 13.574], [5.515, 10.616, 16.711], [10.63, 0.752, 16.47], [2.833, 2.435, 15.291], [7.454, 2.026, 13.524], [5.254, 3.621, 16.78], [1.575, 2.056, 16.733], [6.408, 7.018, 14.292]]}, "run_times": ["melt and quench of 2 cells with the learned potential PET-MAD, 64 runs (156 atoms): 2,024 to 5,084 s each on 4 vCPUs (AMD EPYC, Intel Xeon).", "r²SCAN relaxation, 128 runs (156 atoms): 91 to 918 s each on 16 vCPUs (AMD EPYC, Intel Xeon).", "HSE06 single point, 4 runs (156 atoms): 401 to 711 s each on 16 vCPUs (AMD EPYC, Intel Xeon)."]}